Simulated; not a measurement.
{"material": "amorphous SiO₂/largely crystalline HfO₂ with an oxide layer of 75% Ga and 25% Ge", "family": "dipole layers between amorphous silica and largely crystalline hafnia", "design": {"dopant": "Ge", "codopant": "Ga", "share": 75}, "added_cations_1e14_per_cm2": {"Ga": 5.44, "Ge": 1.81}, "method": "Learned potentials made this structure. NEP89 quenched the two films, and PET-MAD relaxed them, and then, with every mass set to 25 u, melted the middle of the stack at 5000 K, held it at 3200 K for 4.5 ps, cooled it to 1400 K in 9 ps and then to 100 K, and relaxed it. r²SCAN at 500 eV (PAW, Γ point, dipole correction) then relaxed it for up to 12 steps, towards 0.12 eV/Å. Atoms tagged 0 stayed where the potentials put them, and those tagged 2 moved as one body. The undoped stacks' and crystalline oxides' values were calculated beforehand in the DFT code, with the same PAW files. A threshold shift is the vacuum step of a blank, which is the same stack with a layer of HfO₂, less this stack's.", "check_against_measurements": "This method missed its check: for six elements, differences between mean shifts were 0.32 V off, where 0.25 was allowed and predicting no change gives 0.44. That supports a large change's direction, and not its size. The other quantities are unchecked. No measured shift was compared for Ga. No measured shift was compared for Ge.", "limits": "There is no silicon channel, gate metal or fixed charge, and the layer was put at the interface by hand. The potentials have no explicit long-range electrostatics. PET-MAD's energies favour large dipoles more than r²SCAN's do, so it probably exaggerates differences between layers. The slab's free faces can set its gap. The melt's height is fixed by an assumed volume for each oxide, which the added thickness mostly repeats.", "note": "This is one small glass. Its step scatters from glass to glass by 0.6 to 1.2 V, depending on the layer, so only the mean of many is a prediction. A state's shares are as the DFT code divides it among the atoms, and another division would give other shares.", "zero_of_the_shifts": "The blank only adds HfO₂ to HfO₂, which should shift nothing, yet its vacuum step lies 0.26 ± 0.05 V from that of the stack with no layer, for an unknown cause. So the zero of these shifts is unsure by about that much, and those from the blank were mostly more negative than the measured ones.", "threshold_shift_of_all_cells_V": {"mean": 0.175, "standard_error": 0.072, "cells": 128, "mean_from_the_stack_with_no_layer": 0.44}, "r2SCAN": {"vacuum_step_hafnia_less_silica_eV": -1.878, "slab_gap_eV": 4.203, "highest_filled_state_shares": {"Si": 0.01, "O": 0.95, "Hf": 0.03, "Ge": 0.0, "Ga": 0.01}, "lowest_empty_state_shares": {"Si": 0.02, "O": 0.58, "Hf": 0.21, "Ge": 0.06, "Ga": 0.13}, "threshold_shift_V": 0.404, "largest_force_left_eV_per_angstrom": 0.11, "dopants": {"Ga": {"effective_coordination_number": 4.08, "oxygen_bond_angstrom": 1.859, "share_of_its_oxygens_on_Si": 0.27, "share_of_its_oxygens_on_Hf": 0.68}, "Ge": {"effective_coordination_number": 3.87, "oxygen_bond_angstrom": 1.746, "share_of_its_oxygens_on_Si": 0.25, "share_of_its_oxygens_on_Hf": 0.5}}, "Si_O_Si_bridges": 41, "oxygens_on_one_Si": 14, "O_O_bonds": 0}, "structure_from_the_learned_potentials": {"cell_angstrom": [10.5, 10.5, 29.0], "elements": "Si Si O O O O O Si O O Si O O O Si O O O Si O O Si Si O O O O Si O O O O Si O Si O Si O Si O O O O O Si O Si Si Si O O Si Si O O O O O O Si O O O O O Si O Si Si O Si O O O O Hf O Hf Hf Hf O O O O O O Hf Hf Hf O O O Hf Hf Hf O O O O O Hf O O O O Hf Hf O O Hf O Hf O O O Hf Hf O O O Hf Hf O O Hf O Hf Hf O Hf O Hf O O O O O O O O O O O O O Ge O O Ge O Ga Ga O Ga Ga Ga O O O O O O O Ga O", "tags": "000111010100000011001001000110110001111011011111100000000101101100010110222122122112112112122112112122221111222212121212121111222122111111112222111111111111111111111", "positions_angstrom": [[7.484, 8.54, 6.319], [7.099, 0.85, 6.308], [1.597, 6.34, 5.977], [4.827, 0.56, 13.085], [3.142, 6.425, 11.507], [8.381, 8.445, 11.144], [4.735, 9.194, 8.986], [2.418, 7.888, 11.69], [6.748, 2.186, 5.441], [10.038, 3.035, 11.4], [2.865, 2.581, 6.444], [6.34, 3.605, 7.552], [8.898, 7.745, 6.366], [1.711, 3.65, 6.008], [1.023, 4.974, 6.618], [5.766, 0.5, 7.208], [1.793, 4.28, 12.409], [7.193, 4.541, 14.523], [5.43, 6.338, 6.083], [4.28, 2.982, 5.804], [5.635, 2.838, 11.877], [6.027, 9.98, 8.458], [9.657, 0.68, 8.138], [7.786, 2.634, 10.166], [5.428, 6.012, 7.698], [2.886, 7.628, 7.934], [1.308, 4.886, 8.221], [2.336, 5.086, 11.136], [9.5, 4.578, 9.42], [9.919, 5.189, 6.427], [6.859, 10.412, 9.83], [8.604, 5.975, 16.212], [6.574, 5.019, 8.335], [10.076, 2.051, 8.932], [5.82, 3.424, 6.011], [3.377, 1.698, 10.92], [4.34, 1.861, 12.283], [8.563, 2.739, 16.518], [1.86, 3.069, 13.435], [6.456, 7.503, 5.653], [5.214, 2.447, 9.419], [0.966, 5.743, 10.577], [7.07, 8.876, 7.867], [2.978, 8.294, 13.169], [6.281, 3.154, 10.405], [6.364, 4.727, 9.917], [7.982, 5.941, 14.711], [2.352, 7.706, 14.549], [8.307, 9.943, 10.489], [3.097, 2.569, 8.044], [2.08, 8.963, 5.848], [1.762, 10.338, 6.678], [2.645, 7.499, 6.329], [8.332, 1.097, 7.328], [2.472, 10.2, 8.122], [7.482, 9.965, 5.508], [10.321, 6.966, 8.377], [2.732, 8.79, 10.398], [4.007, 6.961, 5.64], [0.242, 5.586, 9.192], [2.471, 8.913, 15.648], [2.395, 1.121, 5.923], [9.389, 10.048, 9.254], [3.18, 4.141, 10.14], [0.201, 0.15, 7.008], [9.241, 6.435, 7.256], [7.943, 5.784, 7.948], [9.349, 3.067, 9.968], [3.154, 8.936, 8.856], [0.809, 7.995, 11.792], [3.623, 2.672, 9.582], [5.884, 4.93, 5.355], [5.589, 4.265, 21.628], [5.592, 7.766, 21.622], [8.117, 0.772, 21.823], [0.274, 8.023, 19.515], [8.114, 7.77, 21.819], [4.333, 0.765, 23.206], [7.951, 9.31, 18.419], [9.583, 4.268, 23.218], [2.863, 7.762, 21.813], [0.691, 2.924, 17.312], [6.76, 4.138, 17.974], [0.342, 0.778, 21.624], [1.593, 9.517, 20.013], [9.189, 4.766, 18.901], [4.334, 4.263, 23.211], [7.869, 5.942, 18.092], [2.936, 9.557, 17.513], [5.623, 2.517, 23.586], [8.97, 7.49, 18.897], [0.338, 4.266, 21.635], [9.583, 7.769, 23.206], [0.071, 8.99, 15.841], [0.457, 4.007, 18.992], [3.183, 2.511, 23.64], [0.26, 0.4, 15.865], [1.581, 2.609, 20.018], [0.374, 9.52, 23.569], [0.684, 7.718, 14.415], [1.751, 9.516, 22.101], [0.341, 7.764, 21.624], [2.867, 0.768, 21.815], [3.184, 9.513, 23.627], [7.201, 0.757, 18.201], [0.588, 0.876, 19.515], [5.471, 4.139, 19.492], [6.821, 2.56, 20.023], [8.433, 6.024, 23.639], [9.586, 0.769, 23.209], [5.594, 0.776, 21.626], [1.747, 2.516, 22.114], [1.313, 6.176, 19.908], [5.622, 9.516, 23.573], [1.414, 3.679, 14.903], [6.999, 6.018, 22.111], [5.661, 0.775, 19.528], [8.114, 4.269, 21.831], [8.978, 9.122, 14.11], [3.184, 6.018, 23.637], [5.252, 7.702, 19.44], [7.002, 9.52, 22.11], [4.207, 5.713, 19.491], [8.812, 2.24, 14.14], [9.576, 7.863, 12.618], [4.464, 2.329, 18.983], [4.332, 7.763, 23.201], [1.746, 6.013, 22.113], [8.436, 9.519, 23.637], [10.442, 2.289, 15.623], [0.373, 6.02, 23.585], [6.999, 2.519, 22.116], [3.905, 0.622, 16.38], [9.61, 2.224, 19.201], [2.088, 0.796, 18.116], [5.956, 2.198, 15.307], [6.653, 5.997, 19.922], [6.551, 7.721, 17.955], [9.637, 9.886, 19.292], [6.699, 9.387, 20.029], [8.435, 2.518, 23.645], [5.622, 6.017, 23.578], [0.375, 2.515, 23.588], [2.863, 4.264, 21.828], [8.801, 0.362, 11.735], [7.498, 8.811, 15.069], [6.187, 9.798, 15.416], [2.881, 6.284, 15.056], [7.454, 2.922, 15.092], [0.924, 8.524, 17.626], [2.421, 4.802, 16.007], [7.999, 2.585, 18.371], [1.492, 5.325, 17.547], [9.618, 1.727, 12.53], [3.345, 2.093, 17.439], [5.077, 0.652, 14.903], [8.599, 8.939, 16.518], [6.928, 7.214, 14.676], [3.631, 3.765, 16.863], [8.99, 6.183, 13.465], [0.77, 1.843, 13.479], [3.395, 2.592, 13.418], [4.495, 9.779, 18.896], [2.669, 6.163, 18.625], [3.527, 7.701, 18.204]]}, "structure_after_r2SCAN": {"cell_angstrom": [10.5, 10.5, 29.0], "elements": "Si Si O O O O O Si O O Si O O O Si O O O Si O O Si Si O O O O Si O O O O Si O Si O Si O Si O O O O O Si O Si Si Si O O Si Si O O O O O O Si O O O O O Si O Si Si O Si O O O O Hf O Hf Hf Hf O O O O O O Hf Hf Hf O O O Hf Hf Hf O O O O O Hf O O O O Hf Hf O O Hf O Hf O O O Hf Hf O O O Hf Hf O O Hf O Hf Hf O Hf O Hf O O O O O O O O O O O O O Ge O O Ge O Ga Ga O Ga Ga Ga O O O O O O O Ga O", "tags": "000111010100000011001001000110110001111011011111100000000101101100010110222122122112112112122112112122221111222212121212121111222122111111112222111111111111111111111", "positions_angstrom": [[7.484, 8.54, 6.319], [7.099, 0.85, 6.308], [1.597, 6.34, 5.977], [4.842, 0.632, 13.094], [3.189, 6.488, 11.508], [8.394, 8.519, 11.199], [4.735, 9.194, 8.986], [2.448, 7.94, 11.689], [6.748, 2.186, 5.441], [10.081, 3.065, 11.388], [2.865, 2.581, 6.444], [6.34, 3.605, 7.552], [8.898, 7.745, 6.366], [1.711, 3.65, 6.008], [1.023, 4.974, 6.618], [5.766, 0.5, 7.208], [1.84, 4.367, 12.407], [7.169, 4.754, 14.57], [5.43, 6.338, 6.083], [4.28, 2.982, 5.804], [5.633, 2.893, 11.877], [6.027, 9.98, 8.458], [9.657, 0.68, 8.138], [7.8, 2.666, 10.185], [5.428, 6.012, 7.698], [2.886, 7.628, 7.934], [1.308, 4.886, 8.221], [2.39, 5.148, 11.119], [9.514, 4.597, 9.437], [9.919, 5.189, 6.427], [6.852, 10.427, 9.832], [8.594, 6.223, 16.229], [6.574, 5.019, 8.335], [10.076, 2.051, 8.932], [5.82, 3.424, 6.011], [3.379, 1.748, 10.922], [4.34, 1.922, 12.278], [8.565, 2.985, 16.522], [1.886, 3.175, 13.449], [6.456, 7.503, 5.653], [5.226, 2.456, 9.425], [1.022, 5.782, 10.549], [7.07, 8.876, 7.867], [3.011, 8.425, 13.142], [6.29, 3.178, 10.405], [6.362, 4.745, 9.916], [7.984, 6.138, 14.728], [2.383, 7.909, 14.546], [8.302, 10.002, 10.512], [3.097, 2.569, 8.044], [2.08, 8.963, 5.848], [1.762, 10.338, 6.678], [2.645, 7.499, 6.329], [8.332, 1.097, 7.328], [2.472, 10.2, 8.122], [7.482, 9.965, 5.508], [10.321, 6.966, 8.377], [2.719, 8.832, 10.389], [4.007, 6.961, 5.64], [0.255, 5.598, 9.192], [2.49, 9.137, 15.625], [2.395, 1.121, 5.923], [9.384, 10.07, 9.277], [3.224, 4.189, 10.126], [0.201, 0.15, 7.008], [9.241, 6.435, 7.256], [7.943, 5.784, 7.948], [9.366, 3.079, 9.966], [3.154, 8.936, 8.856], [0.84, 7.998, 11.802], [3.634, 2.703, 9.573], [5.884, 4.93, 5.355], [5.576, 4.6, 21.614], [5.578, 8.101, 21.608], [8.104, 1.107, 21.809], [0.268, 8.348, 19.509], [8.101, 8.105, 21.806], [4.32, 1.101, 23.192], [7.959, 9.63, 18.39], [9.569, 4.603, 23.204], [2.85, 8.098, 21.799], [0.681, 3.174, 17.322], [6.785, 4.45, 17.982], [0.329, 1.114, 21.61], [1.584, 9.849, 20.005], [9.234, 5.133, 18.903], [4.321, 4.599, 23.197], [7.882, 6.265, 18.114], [2.947, 9.841, 17.497], [5.61, 2.853, 23.572], [8.948, 7.826, 18.943], [0.325, 4.601, 21.621], [9.57, 8.104, 23.193], [0.105, 9.22, 15.827], [0.473, 4.321, 18.974], [3.17, 2.847, 23.626], [0.272, 0.631, 15.926], [1.591, 2.929, 20.004], [0.361, 9.856, 23.555], [0.722, 7.914, 14.422], [1.738, 9.852, 22.088], [0.327, 8.1, 21.61], [2.854, 1.104, 21.801], [3.171, 9.849, 23.613], [7.213, 1.074, 18.192], [0.588, 1.207, 19.485], [5.458, 4.45, 19.472], [6.821, 2.88, 20.017], [8.42, 6.359, 23.625], [9.573, 1.105, 23.195], [5.58, 1.111, 21.612], [1.734, 2.851, 22.1], [1.328, 6.508, 19.873], [5.609, 9.852, 23.559], [1.482, 3.836, 14.91], [6.986, 6.353, 22.097], [5.672, 1.078, 19.516], [8.101, 4.604, 21.818], [9.05, 9.3, 14.109], [3.171, 6.354, 23.623], [5.262, 8.012, 19.417], [6.988, 9.856, 22.096], [4.208, 6.024, 19.463], [8.809, 2.447, 14.144], [9.618, 7.965, 12.65], [4.475, 2.626, 18.982], [4.318, 8.098, 23.187], [1.733, 6.348, 22.1], [8.422, 9.854, 23.624], [10.445, 2.511, 15.632], [0.36, 6.356, 23.571], [6.986, 2.855, 22.102], [3.932, 0.858, 16.366], [9.6, 2.578, 19.242], [2.116, 1.083, 18.11], [5.949, 2.407, 15.283], [6.648, 6.312, 19.912], [6.552, 8.033, 17.938], [9.656, 10.216, 19.234], [6.712, 9.708, 20.011], [8.422, 2.854, 23.631], [5.609, 6.352, 23.564], [0.362, 2.851, 23.574], [2.85, 4.6, 21.815], [8.776, 0.457, 11.748], [7.554, 9.014, 15.056], [6.277, 10.034, 15.438], [2.917, 6.5, 15.078], [7.454, 3.13, 15.1], [0.945, 8.783, 17.628], [2.452, 5.007, 15.995], [8.002, 2.901, 18.375], [1.525, 5.572, 17.521], [9.6, 1.819, 12.559], [3.382, 2.346, 17.424], [5.114, 0.835, 14.898], [8.638, 9.154, 16.518], [6.965, 7.436, 14.628], [3.678, 4.02, 16.874], [9.037, 6.298, 13.508], [0.756, 1.987, 13.534], [3.402, 2.652, 13.422], [4.501, 10.086, 18.892], [2.675, 6.475, 18.577], [3.558, 8.001, 18.171]]}, "run_times": ["melt and quench of 2 cells with the learned potential PET-MAD, 64 runs (165 atoms): 2,608 to 5,691 s each on 4 vCPUs (AMD EPYC, Intel Xeon).", "r²SCAN relaxation, 128 runs (165 atoms): 103 to 816 s each on 16 vCPUs (AMD EPYC, Intel Xeon).", "HSE06 single point, 4 runs (165 atoms): 396 to 759 s each on 16 vCPUs (AMD EPYC)."]}